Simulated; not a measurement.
{"formula": "CdZn2Te3", "space_group": "Cc", "property": "point defect", "of": {"defect": "V on Zn's site", "site": ["Zn", "4a", 0.0008, 0.2542, 0.5026]}, "method": {"name": "HSE06 supercell at one k-point, with the atoms held where r²SCAN+rVV10 left them after a search in PBEsol, and corrected for its size", "program": "VASP 6.6.1, with our DFT code for the band gap and the permittivities, and pydefect 0.10.1 for the correction", "known_error": "Twelve levels of V to Ni in five semiconductors, none an oxide or halide, lay 0.2 eV too near the valence band on average and up to 0.75."}, "notes": ["Charges from +3 to −3 were calculated, in a supercell of 48 atoms whose images lie 11.6 Å apart. There, at one mean-value k-point, away from Γ, VASP relaxed 36 defect structures with PBEsol, and then, with r²SCAN+rVV10, the best at each charge that the defect held. A relaxation stops, often at its first step in the second functional, once it is predicted to gain under 4 meV more in the first or 8 meV in the second, and that gain is counted. One that runs out of steps may have up to 50 meV left. The size correction (after Kumagai and Oba) uses a static permittivity of 10.4 to 10.5 by axis. Of two sites it is on the one that is lowest at a charge of +3, by 0.01 eV in PBEsol. Its other charges were started only there, and on another site its levels may differ.", "Where V has a partly filled d or f shell, its levels are less sure, since its structures and spins come from semilocal functionals, and a hybrid too can misplace such a shell.", "Only the nearest neighbours are listed, so longer bonds may be left out.", "The remaining notes are on the crystal's structure and ground state.", "The gap in r²SCAN+rVV10 is typically 20 to 30% too narrow, by our tests.", "With spin–orbit coupling a gap in r²SCAN+rVV10 is usually too narrow, so it needn't be nearer the real one than the gap without."], "structure": {"cell": {"a": 7.614, "b": 13.23, "c": 7.596, "beta": 109.18}, "sites": [["Cd", "4a", 0, 0.086, 0], ["Zn", "4a", 0.0006, 0.4169, 0.0019], ["Zn", "4a", 0.0008, 0.2542, 0.5026], ["Te", "4a", 0.1092, 0.4183, 0.3699], ["Te", "4a", 0.133, 0.2598, 0.8716], ["Te", "4a", 0.1357, 0.0927, 0.3904]], "relaxed_in": "r²SCAN+rVV10", "starting_structure": "a calculated one from the Alexandria database"}, "values": {"host_band_gap_eV": 2.01, "stable_charges": [1, 0], "transition_levels": [{"charges": "+1/0", "above_valence_band_eV": 0.59, "below_conduction_band_eV": 1.43}]}, "ground_state": {"method": "r²SCAN+rVV10", "program": "our DFT code", "energy_above_hull_meV_per_atom": 5, "magnetic_order": "none"}, "notes_on_the_results": {"notes": ["VASP then ran HSE06 on four of the defect's structures and on the perfect cell, with the atoms held. Those are the states that were stable in r²SCAN or might become so, with any other spin that lay lowest in PBEsol but that neither of the two could hold, and the hybrid hasn't tested any other charge. The valence-band top is the perfect cell's highest level, moved by r²SCAN's step from its k-point to the true top, and the gap of 2.0 eV is HSE06's by our DFT code. These values leave out spin–orbit coupling, which narrows the ground state's gap by 0.27 eV.", "As the Fermi level rises through the gap, the defect's charge goes from +1 to 0. (+1/0) lies 0.59 eV above the valence-band top and 1.43 eV below the conduction-band bottom. No negative state was found to be stable in the gap (though the crossing (0/−1) lies only 0.23 eV inside the conduction band).", "Counting from the valence-band top, the study from r²SCAN+rVV10's energies, in the same gap, has (+1/0) at 0.82 eV.", "At a charge of +1, with two unpaired electrons and 88% of the atoms' spin on one V, it has 4 Te at 2.66 Å, where Zn had 4 Te at 2.64 Å. At a charge of 0, with three unpaired electrons and 94% of the atoms' spin on one V, it has 4 Te at 2.70 to 2.74 Å, where Zn had 4 Te at 2.64 Å.", "In HSE06 some of the charge is in a band at a charge of −3, so that state is left out."]}, "run_times": {"this_property": ["Our DFT code, r²SCAN single point, 2 runs (12 atoms): 14 s (3×3×3 k-mesh) and 1.9 min (5×5×5 k-mesh) on 4 vCPUs.", "Our DFT code, r²SCAN single point with band energies (12 atoms, 3×3×3 k-mesh, bands at 72 k-points): 14 s on 16 vCPUs (AMD EPYC).", "Our DFT code, r²SCAN single point with band energies (12 atoms, 3×3×3 k-mesh, bands at 5 k-points): 17 s on 4 vCPUs (Intel Xeon Platinum 8488C).", "Our DFT code, HSE06 single point (12 atoms, 3×3×3 k-mesh): 80 s on 16 vCPUs (Intel Xeon).", "Our DFT code, r²SCAN single point with band energies (12 atoms, 4×4×4 k-mesh, bands at 4 k-points): 27 s on 4 vCPUs (Intel Xeon Platinum 8488C).", "Our DFT code, r²SCAN DFPT Γ-point phonons, permittivity and Born charges with their ground state (12 atoms, 36 k-points, 135-point k-mesh for the density and further k-points of its own for the field's response): 2.5 min on 16 vCPUs (AMD EPYC).", "pydefect, finite-size charge corrections, 42 runs: 2 to 3 s each on 4 vCPUs, summing to 95 s.", "Its runs, timed or not, include those on the perfect crystal, and the semilocal search for the defect's structures."]}}